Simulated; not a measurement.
{"formula": "Rb3CePu2O9", "space_group": "Cm", "property": "Bader charges", "method": {"name": "r²SCAN+U (U = 1 eV on Ce and 1 eV on Pu), with Bader's analysis of the density", "program": "our DFT code", "known_error": "In our tests on over 100 crystals, our DFT code's and VASP's mean charges of an element differed by 0.01 e in the median, and by about 0.3 e at most, in perchlorates, where our DFT code's match a calculation with all the electrons."}, "notes": ["Sites are numbered by element in the order of the structure's list, and are given only where an element's atoms differ by 0.05 e or more.", "A Bader charge is not an oxidation state: in a salt it's usually smaller, and in an alloy it also counts how the atoms share the space.", "Our own script averages the atoms' charges, and gives any maximum of the density on a bond between two like atoms of a non-metal or metalloid to those atoms.", "The values leave out spin–orbit coupling.", "The remaining notes are on the crystal's structure and ground state.", "In our tests on UO₂, CeO₂ and CeF₃, the gap in r²SCAN+U was about 1 to 3 eV too narrow (against the measured gaps in Chen and Kaltsoyannis, J. Phys. Chem. C 126, 11426, 2022; Lukens et al., Chemical Science, 2023; and Itoh et al., Journal of Luminescence, 2009).", "With spin–orbit coupling a gap in r²SCAN+U is usually too narrow, so it needn't be nearer the real one than the gap without.", "r²SCAN+U can choose the wrong magnetic order, or give one to a crystal that really has none.", "With a U, an order of the f orbitals can distort a crystal far more than it really does."], "caution": "The crystal's structure or ground state is in some doubt; see the notes after the results.", "values": {"mean_charges_e": {"Rb": 0.85, "Ce": 2.37, "Pu": 2.62, "O": -1.13}, "charges_of_unlike_sites_e": {"Pu1": 2.66, "Pu2": 2.57, "O1": -1.2, "O2": -1.07, "O3": -1.07, "O4": -1.22, "O5": -1.09, "O6": -1.09}, "mean_basin_volumes_Å3": {"Rb": 22.9, "Ce": 16.2, "Pu": 14.7, "O": 15.0}}, "structure": {"cell": {"a": 10.717, "b": 6.166, "c": 7.55, "beta": 90.03}, "sites": [["Rb", "2a", 0, 0, 0], ["Rb", "2a", 0.3311, 0, 0.6648], ["Rb", "2a", 0.6643, 0, 0.3358], ["Ce", "2a", 0.0057, 0, 0.5028], ["Pu", "2a", 0.3303, 0, 0.1657], ["Pu", "2a", 0.6637, 0, 0.8342], ["O", "2a", 0.1602, 0, 0.326], ["O", "2a", 0.5194, 0, 0.9891], ["O", "2a", 0.8084, 0, 0.6817], ["O", "4b", 0.0755, 0.2456, 0.6712], ["O", "4b", 0.2589, 0.2283, 0.0083], ["O", "4b", 0.4053, 0.2267, 0.3199]], "relaxed_in": "r²SCAN+U (U = 1 eV on Ce and 1 eV on Pu)", "starting_structure": "a calculated one from the Alexandria database"}, "ground_state": {"method": "r²SCAN+U", "program": "our DFT code", "energy_above_hull_meV_per_atom": 58, "magnetic_order": "antiferromagnetic"}, "notes_on_the_results": {"notes": ["The remaining notes are on the crystal's structure and ground state.", "The crystal's relaxation began in space group P-3m1 with 15 atoms in the primitive cell, and didn't keep that symmetry.", "The ground state's moments on plutonium are the spins alone, without the orbital moments that spin–orbit coupling brings. The real moments on plutonium, and their order, may be quite different, or they may vanish."]}, "run_times": {"this_property": ["Our DFT code, r²SCAN+U single point with Bader charges (30 atoms, 90 k-points, spin-polarised): 3.4 min on 16 vCPUs (AMD EPYC)."]}}